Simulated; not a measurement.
{"formula": "K3NdDy2O6", "space_group": "C2/m", "property": "refractive index and optical absorption", "method": {"name": "r²SCAN by independent particles, moved to HSE06's gap, without excitons, local fields, phonons or spin–orbit coupling", "program": "our DFT code", "known_error": "We have no test with 4f electrons held in the core, and in our tests on 54 other crystals with direct gaps over 1.2 eV, it missed the refractive index measured below the gap by 3% on average."}, "notes": ["The 4f electrons of Nd and Dy are held in the core, so every transition from or to them is missing, and the real crystal can absorb light below these onsets.", "Coordinates of k are in the reciprocal axes of the conventional cell.", "The remaining notes are on the crystal's structure and ground state.", "Nd and Dy are calculated as trivalent, with their 4f electrons held in the core, so those moments and levels are left out. Their PAW files are pslibrary's, regenerated with an added f projector that was set by agreement with VASP.", "The gap in r²SCAN is usually too narrow, but the 4f levels that are left out, above all Pr's and Tb's, can really lie inside a wide gap, and make the real one narrower still."], "values": {"refractive_index_at_long_wavelengths": 1.82, "electronic_permittivity": 3.3, "refractive_index_at_589_nm": 1.85, "refractive_index_at_589_nm_by_polarisation": {"perpendicular to the ab plane": 1.79, "along a": 1.87, "along b": 1.88}, "birefringence_at_long_wavelengths": 0.08, "birefringence_at_589_nm": 0.087, "abbe_number": 40, "onset_of_direct_absorption_at_1_per_μm_eV": 5.5, "onset_above_band_gap_eV": 0.14, "onset_of_direct_absorption_at_10_per_μm_eV": 5.67, "direct_absorption_at_589_nm_per_μm": 0, "efficiency_of_an_ideal_solar_cell_0.5_μm_thick_by_direct_absorption_percent": 0.0}, "structure": {"cell": {"a": 6.079, "b": 10.53, "c": 6.534, "beta": 108.06}, "sites": [["K", "2a", 0, 0, 0], ["K", "4g", 0, 0.3318, 0], ["Nd", "2d", 0, 0.5, 0.5], ["Dy", "4h", 0, 0.1666, 0.5], ["O", "4i", 0.2182, 0, 0.6886], ["O", "8j", 0.235, 0.3277, 0.6883]], "relaxed_in": "r²SCAN", "starting_structure": "a calculated one from the Alexandria database"}, "ground_state": {"method": "r²SCAN", "program": "our DFT code", "energy_above_hull_meV_per_atom": 6, "magnetic_order_without_4f_moments": "none"}, "notes_on_the_results": {"notes": ["Every transition is moved up by 1.05 eV, which makes the least direct gap 5.46 eV, as in HSE06. The band gap in HSE06 is 5.35 eV, and without phonons nothing is absorbed between the two.", "The transition across r²SCAN's least direct gap, at the zone-boundary point k = (0.5, 0.5, −0.5), is weak: its Kane energy 2|p|²/m is 0.07 eV, as a mean over polarisations. The first transition at that point whose mean Kane energy is 1 eV or more lies 0.09 eV higher.", "The polarisations' onsets lie close together: their spread, from where one reaches 1 per μm to where all do, is 0.03 eV.", "Up to 12 eV, the mean ε₂, smoothed by 0.1 eV, has peaks of 3.1 at 6.8 eV, 3.4 at 8.2 eV and 4.4 at 10.7 eV.", "The onsets share the error of HSE06's gap. In our tests on crystals other than halides to which it gave 4 to 6 eV, HSE06 missed 14 measured band gaps by 0.4 eV on average, nearly always too narrow, and 28 edges of absorption by as much, either way."]}, "run_times": {"this_property": ["Our DFT code, HSE06 single point with band energies (12 atoms, 3×3×3 k-mesh, bands at 7 k-points): 65 s on 16 vCPUs (Intel Xeon).", "Our DFT code, r²SCAN single point with independent-particle optics (12 atoms, 100 k-points, 104 bands, k·p interpolation between the k-points): 77 s on 4 vCPUs (Intel Xeon).", "Our DFT code, r²SCAN single point with independent-particle optics (12 atoms, 100 k-points, 1 k-point for the optics, 38 empty bands): 27 s on 4 vCPUs (Intel Xeon).", "Together these used 24 vCPU-minutes."]}}